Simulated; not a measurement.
{"formula": "CaRhGeSi2", "space_group": "I4mm", "property": "electric field gradients and quadrupole couplings", "method": {"name": "r²SCAN", "program": "dft", "known_error": "In our tests on 74 crystals, 83 quadrupole couplings of various elements lay typically 10% from the measured ones, and within 25% four times in five, though small ones can be far off."}, "notes": ["The gradients are for atoms at rest. Vzz is the tensor's principal value of largest size. A coupling is the size of eQVzz/h, for the isotope's tabulated quadrupole moment Q (Stone, IAEA, INDC(NDS)-0833, 2021)."], "caution": "Some of these results are doubtful; see the notes after them.", "structure": {"cell": {"a": 4.183, "c": 10.165}, "sites": [["Ca", "2a", 0, 0, 0], ["Rh", "2a", 0, 0, 0.346], ["Ge", "2a", 0, 0, 0.587], ["Si", "4b", 0, 0.5, 0.2416]], "relaxed_in": "r²SCAN", "starting_structure": "a calculated one from the Open Quantum Materials Database"}, "values": {"sites": {"Ca": {"Vzz_1e21_V_per_m2": 0.81, "asymmetry": 0.0, "Vzz_axis": "along c", "isotope": "43Ca", "quadrupole_coupling_size_MHz": 0.796, "highest_NQR_line_MHz": 0.171}, "Rh": {"Vzz_1e21_V_per_m2": -2.94, "asymmetry": 0.0}, "Ge": {"Vzz_1e21_V_per_m2": -8.39, "asymmetry": 0.0, "isotope": "73Ge", "quadrupole_coupling_size_MHz": 39.8, "highest_NQR_line_MHz": 6.63}, "Si": {"Vzz_1e21_V_per_m2": 5.93, "asymmetry": 0.02}}}, "ground_state": {"method": "r²SCAN", "program": "dft", "energy_above_hull_meV_per_atom": 73, "magnetic_order": "none"}, "notes_on_the_results": {"notes": ["At Rh, Ge and Si, a coarser mesh of k-points may change the gradient by up to a quarter, or by 0.04 × 10²¹ V/m² where it is small."]}, "run_times": {"this_property": ["r²SCAN single point with electric field gradients, 2 runs (5 atoms): 16 s (2,025 k-points) and 33 s (4,608 k-points) on 4 vCPUs (AMD EPYC)."]}}